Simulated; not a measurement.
{"material": "Fm-3m TiN(100) on P6₃/mmc Pm(0001)", "family": "joints between two conductors", "design": {"substrate": "Pm", "film": "TiN", "fit": 1}, "method": "One abrupt interface between two stoichiometric slabs in vacuum, at 0 K, with the film strained to the substrate. Indices are on the axes of each space group's standard setting. Each crystal was relaxed beforehand in r²SCAN+rVV10 in VASP. The learned potential PET-MAD ranked its faces and endings, and with D3 chose the arrangement, and but for magnetic metals and some other magnets set the film's thinning and inner displacements and each slab's far face, which DFT holds as they are. r²SCAN+rVV10 in our DFT code (PAW, 480 eV, dipole correction) relaxed up to 6 Å on each side of the interface, and the same atoms of each slab alone, for up to three pairs of endings. The values are those of the pair with the highest work of separation less the cost of its two cuts, which is the potential's less what the bare slabs gain in DFT.", "check_against_measurements": {"summary": "The works were compared with published values for 30 pairs. The 6 pairs of solid elements, whose values rest on estimated surface energies, were 0.27 J/m² off (root mean square), but the 24 of a metal on a carbide, nitride or boride, mostly measured as liquid drops and then raised by 28% (the median by which the solid metals' calculated surface energies exceed their liquids' measured surface tensions), were 1.3 J/m² too high on average, and their differences hardly beat predicting none (1.15 against 1.26 J/m²). The work functions of 41 faces, nearly all of elements, were 0.31 eV off, and 0.11 eV too low on average. Works between other compounds, and the distance, are unchecked. About a fifth of the library was added after this comparison: most of its magnets, ordered alloys and semimetals, every crystal of over 24 atoms, and those with Pr, Nd or a noble gas.", "properties": {"work of separation": {"bar": "missed, with an error in a change of 1.18 J/m², against a bar of 0.45 and 1.44 for predicting no change", "least_change_taken_as_resolved": "1.45 J/m²"}, "contact potential": {"bar": "missed, with an error in a change of 0.41 eV, against a bar of 0.30 and 0.82 for predicting no change", "least_change_taken_as_resolved": "0.45 eV"}}}, "warnings": ["The 4f electrons of Pm are held in the core, as for a trivalent atom, by pslibrary's PAW files with an added f projector that was set by agreement with VASP.", "Nothing tests how far the two crystals would react in time, or whether this interface could be grown. Other faces, endings or oxygen contents can give very different values."], "caution": "Some of these results are doubtful; see the notes after them.", "substrate": {"formula": "Pm", "space_group": "P6_3/mmc", "lattice_lengths_A": [3.66, 3.66, 11.747], "face": "(0001)", "cells_in_the_ending": 1, "outer_planes_before_relaxing": "Pm, Pm at 2.9 Å", "bare_work_function_eV": 3.36}, "film": {"formula": "TiN", "space_group": "Fm-3m", "lattice_lengths_A": [4.233, 4.233, 4.233], "face": "(100)", "cells_in_the_ending": 1, "outer_planes_before_relaxing": "TiN, TiN at 2.1 Å", "on_the_relaxed_bare_face": "each element's outermost atom lies at a depth of 0.0 Å for N and 0.2 Å for Ti", "note": "The lattice lengths are the unstrained crystal's, and the bare levels the strained film's.", "bare_work_function_eV": 2.88}, "fit": "15 cells of TiN(100) on 12 of Pm(0001), with [035] along [1-100], in 139.2 Å² and 228 atoms; the film is strained by +3.8% and −0.1% in the plane and −0.4% along its normal", "values": {"work_of_separation_J_per_m2": 2.07, "shortest_distance_across_A": 2.41, "contact_potential_eV": -0.48}, "standard_errors": {}, "definitions": {"work_of_separation_J_per_m2": "The energy to part the interface into two relaxed slabs, with the film still strained.", "shortest_distance_across_A": "The shortest distance between an atom of the substrate and one of the film.", "contact_potential_eV": "The film's work function less the substrate's, on the bare faces that join."}, "search": ["the learned potential PET-MAD, with D3's dispersion, relaxed 32 placings, and has a work of separation of 1.97 J/m² for this one", "Pm ends, before relaxing and in one cell of its face, in Pm, Pm at 2.9 Å", "TiN ends, before relaxing and in one cell of its face, in TiN, TiN at 2.1 Å", "the potential has no spin, and was given La in place of Pm"], "other_endings": [], "bonding": "shortest distance across 2.41 Å (N–Pm, the film's atom first); contacts within 1.17 times their covalent radii and 0.7 Å of both atoms' shortest: N–Pm 8.6 per nm² at 2.41–2.50 Å, Ti–Pm 2.9 per nm² at 3.15–3.19 Å", "structure": {"cell_A": [[0.0, 12.68, 0.0], [-10.981, -6.34, 0.0], [0.0, 0.0, 35.84]], "symbols": "Pm Pm Pm Pm Pm Pm Pm Pm Pm Pm Pm Pm Pm Pm Pm Pm Pm Pm Pm Pm Pm Pm Pm Pm Pm Pm Pm Pm Pm Pm Pm Pm Pm Pm Pm Pm Pm Pm Pm Pm Pm Pm Pm Pm Pm Pm Pm Pm Ti N Ti N Ti N Ti N Ti N Ti N Ti N Ti N Ti N Ti N Ti N Ti N Ti N Ti N Ti N Ti N Ti N Ti N Ti N Ti N Ti N Ti N Ti N Ti N Ti N Ti N Ti N Ti N Ti N Ti N Ti N Ti N Ti N Ti N Ti N Ti N Ti N Ti N Ti N Ti N Ti N Ti N Ti N Ti N Ti N Ti N Ti N Ti N Ti N Ti N Ti N Ti N Ti N Ti N Ti N Ti N Ti N Ti N Ti N Ti N Ti N Ti N Ti N Ti N Ti N Ti N Ti N Ti N Ti N Ti N Ti N Ti N Ti N Ti N Ti N Ti N Ti N Ti N Ti N Ti N Ti N Ti N Ti N Ti N Ti N Ti N Ti N Ti N Ti N Ti N", "substrate_atoms": 48, "positions_from_the_learned_potential_A": [[-9.14, -1.06, 6.87], [-9.13, -3.18, 9.72], [-7.23, -2.22, 12.95], [-8.12, -3.3, 15.8], [-5.48, -1.06, 6.87], [-5.47, 9.5, 9.72], [-3.64, 10.13, 12.49], [-4.8, 8.64, 15.87], [-7.31, 2.11, 6.87], [-7.3, -0.01, 9.72], [-5.6, 0.84, 12.54], [-7.53, 0.42, 15.82], [-9.14, 5.28, 6.87], [-9.13, 3.16, 9.72], [-7.13, 3.59, 13.0], [-9.42, 4.0, 15.89], [-3.65, 2.11, 6.87], [-3.64, -0.01, 9.72], [-1.91, 0.84, 12.94], [-4.54, -0.88, 15.77], [-5.48, 5.28, 6.87], [-5.47, 3.16, 9.72], [-3.58, 4.0, 12.75], [-4.21, 2.34, 15.84], [-7.31, 8.45, 6.87], [-7.3, 6.33, 9.72], [-5.78, 7.08, 12.73], [-6.29, 5.76, 15.88], [-10.97, -4.23, 6.87], [-10.96, 6.33, 9.72], [-9.1, 7.04, 13.07], [-0.71, 1.08, 15.79], [-1.82, 5.28, 6.87], [-1.81, 3.16, 9.72], [-10.98, -2.26, 12.82], [-0.14, 4.15, 15.8], [-3.65, 8.45, 6.87], [-3.64, 6.33, 9.72], [-2.03, 7.44, 12.94], [-3.04, 5.34, 15.87], [-10.97, 2.11, 6.87], [-10.96, -0.01, 9.72], [-9.37, 0.98, 12.64], [-10.71, 1.0, 15.87], [-1.82, 11.62, 6.87], [-1.81, 9.5, 9.72], [-10.92, 4.3, 12.77], [-1.67, 10.46, 15.88], [-3.08, 5.04, 28.81], [-4.18, 6.95, 28.97], [-4.18, 6.94, 26.82], [-3.08, 5.04, 26.85], [-3.08, 5.05, 24.75], [-4.18, 6.95, 24.73], [-4.18, 6.95, 22.64], [-3.08, 5.04, 22.65], [-3.07, 5.04, 20.53], [-4.18, 6.94, 20.56], [-4.18, 6.94, 18.57], [-3.08, 5.08, 18.42], [-6.74, 2.93, 28.81], [-7.84, 4.83, 28.97], [-7.84, 4.83, 26.82], [-6.74, 2.93, 26.85], [-6.74, 2.93, 24.75], [-7.84, 4.83, 24.73], [-7.84, 4.83, 22.65], [-6.74, 2.93, 22.66], [-6.73, 2.91, 20.57], [-7.84, 4.83, 20.59], [-7.84, 4.83, 18.62], [-6.74, 2.94, 18.4], [-3.81, 2.08, 28.81], [-4.91, 3.99, 28.97], [-4.91, 3.99, 26.82], [-3.81, 2.08, 26.85], [-3.81, 2.09, 24.75], [-4.91, 3.99, 24.73], [-4.91, 3.98, 22.64], [-3.81, 2.08, 22.64], [-3.81, 2.09, 20.51], [-4.91, 3.99, 20.55], [-4.93, 4.01, 18.55], [-3.84, 2.11, 18.4], [-10.4, 0.82, 28.81], [-0.52, 9.06, 28.97], [-0.52, 9.06, 26.82], [-10.4, 0.82, 26.85], [-10.4, 0.82, 24.75], [-0.52, 9.06, 24.73], [-0.52, 9.06, 22.64], [-10.4, 0.81, 22.65], [-10.4, 0.81, 20.53], [-0.52, 9.06, 20.56], [-0.51, 9.07, 18.57], [-10.43, 0.84, 18.42], [-7.47, -0.03, 28.81], [-8.57, 1.87, 28.97], [-8.57, 1.87, 26.82], [-7.47, -0.03, 26.85], [-7.47, -0.03, 24.75], [-8.57, 1.87, 24.73], [-8.57, 1.87, 22.64], [-7.47, -0.03, 22.64], [-7.48, -0.03, 20.51], [-8.58, 1.87, 20.55], [-8.58, 1.9, 18.55], [-7.48, 0.0, 18.39], [-4.54, -0.88, 28.81], [-5.64, 1.03, 28.97], [-5.64, 1.03, 26.82], [-4.54, -0.87, 26.85], [-4.55, -0.87, 24.75], [-5.64, 1.03, 24.73], [-5.65, 1.03, 22.63], [-4.55, -0.87, 22.64], [-4.55, -0.87, 20.53], [-5.64, 1.02, 20.54], [-5.65, 1.02, 18.53], [-4.55, -0.87, 18.42], [-0.15, 4.2, 28.81], [-1.25, 6.1, 28.97], [-1.25, 6.1, 26.82], [-0.15, 4.2, 26.85], [-0.15, 4.2, 24.75], [-1.25, 6.1, 24.73], [-1.25, 6.1, 22.64], [-0.15, 4.19, 22.64], [-0.15, 4.19, 20.51], [-1.25, 6.09, 20.55], [-1.25, 6.11, 18.55], [-0.15, 4.19, 18.4], [-8.2, -2.99, 28.81], [-9.3, -1.08, 28.97], [-9.3, -1.09, 26.82], [-8.2, -2.99, 26.85], [-8.21, -2.98, 24.75], [-9.3, -1.09, 24.73], [-9.3, -1.09, 22.63], [-8.21, -2.99, 22.64], [-8.21, -2.98, 20.5], [-9.31, -1.09, 20.51], [-9.3, -1.07, 18.47], [-8.19, -3.02, 18.36], [-5.28, 8.85, 28.81], [-6.37, -1.93, 28.97], [-6.38, -1.93, 26.82], [-5.28, 8.85, 26.85], [-5.28, 8.85, 24.75], [-6.37, -1.93, 24.73], [-6.38, -1.93, 22.63], [-5.28, 8.85, 22.65], [-5.28, 8.85, 20.54], [-6.38, -1.93, 20.51], [-6.37, -1.94, 18.47], [-5.25, 8.83, 18.43], [-2.35, 8.0, 28.81], [-3.45, 9.9, 28.97], [-3.45, 9.9, 26.82], [-2.35, 8.0, 26.85], [-2.35, 8.0, 24.75], [-3.45, 9.9, 24.73], [-3.45, 9.91, 22.64], [-2.35, 8.0, 22.66], [-2.35, 8.01, 20.57], [-3.45, 9.91, 20.56], [-3.45, 9.92, 18.56], [-2.35, 8.01, 18.4], [-0.88, 1.24, 28.81], [-1.98, 3.14, 28.97], [-1.98, 3.14, 26.82], [-0.88, 1.24, 26.85], [-0.89, 1.24, 24.75], [-1.98, 3.14, 24.73], [-1.98, 3.14, 22.63], [-0.89, 1.24, 22.64], [-0.89, 1.24, 20.51], [-1.98, 3.14, 20.51], [-1.99, 3.15, 18.47], [-0.86, 1.22, 18.36], [-8.94, 6.73, 28.81], [-10.03, -4.04, 28.97], [-10.04, -4.04, 26.82], [-8.94, 6.73, 26.85], [-8.94, 6.74, 24.75], [-10.03, -4.04, 24.73], [-10.04, -4.04, 22.63], [-8.94, 6.74, 22.66], [-8.95, 6.75, 20.57], [-10.04, -4.04, 20.53], [-10.02, -4.07, 18.51], [-8.92, 6.72, 18.41], [-6.01, 5.89, 28.81], [-7.11, 7.79, 28.97], [-7.11, 7.79, 26.82], [-6.01, 5.89, 26.85], [-6.01, 5.89, 24.75], [-7.11, 7.79, 24.73], [-7.11, 7.8, 22.64], [-6.01, 5.89, 22.66], [-6.01, 5.89, 20.56], [-7.1, 7.79, 20.55], [-7.1, 7.77, 18.55], [-6.04, 5.87, 18.44], [-1.62, 10.96, 28.81], [-2.71, 0.18, 28.97], [-2.72, 0.18, 26.82], [-1.62, 10.96, 26.85], [-1.62, 10.96, 24.75], [-2.71, 0.18, 24.73], [-2.72, 0.19, 22.63], [-1.62, 10.96, 22.65], [-1.63, 10.97, 20.54], [-2.72, 0.19, 20.51], [-2.71, 0.18, 18.48], [-1.61, 10.93, 18.44], [-9.67, 3.77, 28.81], [-10.77, 5.68, 28.97], [-10.77, 5.68, 26.82], [-9.67, 3.77, 26.85], [-9.67, 3.78, 24.75], [-10.77, 5.68, 24.73], [-10.77, 5.68, 22.64], [-9.67, 3.77, 22.66], [-9.67, 3.78, 20.56], [-10.77, 5.68, 20.55], [-10.76, 5.67, 18.55], [-9.64, 3.8, 18.44]], "relaxed_positions_A": [[-9.14, -1.06, 6.87], [-9.13, -3.18, 9.72], [-7.11, -2.03, 12.73], [-8.2, -3.23, 15.85], [-5.48, -1.06, 6.87], [-5.47, 9.5, 9.72], [-3.61, 10.5, 12.56], [-4.88, 8.82, 15.85], [-7.31, 2.11, 6.87], [-7.3, -0.01, 9.72], [-5.48, 1.07, 12.56], [-7.59, 0.53, 15.82], [-9.14, 5.28, 6.87], [-9.13, 3.16, 9.72], [-7.2, 4.13, 12.7], [-9.39, 4.08, 15.83], [-3.65, 2.11, 6.87], [-3.64, -0.01, 9.72], [-1.97, 1.03, 12.68], [-4.57, -0.67, 15.79], [-5.48, 5.28, 6.87], [-5.47, 3.16, 9.72], [-3.58, 4.23, 12.61], [-4.21, 2.55, 15.82], [-7.31, 8.45, 6.87], [-7.3, 6.33, 9.72], [-5.48, 7.37, 12.61], [-6.4, 5.92, 15.84], [-10.97, -4.23, 6.87], [-10.96, 6.33, 9.72], [-9.09, 7.36, 12.85], [-0.63, 1.11, 15.85], [-1.82, 5.28, 6.87], [-1.81, 3.16, 9.72], [-10.88, -2.15, 12.56], [-0.22, 4.31, 15.87], [-3.65, 8.45, 6.87], [-3.64, 6.33, 9.72], [-1.81, 7.41, 12.72], [-3.09, 5.75, 15.87], [-10.97, 2.11, 6.87], [-10.96, -0.01, 9.72], [-9.2, 1.12, 12.61], [-10.88, 1.16, 15.89], [-1.82, 11.62, 6.87], [-1.81, 9.5, 9.72], [-10.95, 4.33, 12.61], [-1.71, 10.54, 15.86], [-3.12, 5.19, 28.7], [-4.22, 7.09, 28.86], [-4.22, 7.09, 26.71], [-3.12, 5.19, 26.73], [-3.12, 5.19, 24.64], [-4.22, 7.09, 24.62], [-4.22, 7.1, 22.52], [-3.12, 5.19, 22.55], [-3.11, 5.18, 20.43], [-4.22, 7.1, 20.46], [-4.24, 7.1, 18.48], [-3.13, 5.24, 18.3], [-6.78, 3.07, 28.7], [-7.88, 4.98, 28.86], [-7.88, 4.98, 26.71], [-6.78, 3.08, 26.73], [-6.78, 3.08, 24.64], [-7.88, 4.98, 24.62], [-7.88, 4.98, 22.53], [-6.78, 3.08, 22.56], [-6.77, 3.07, 20.47], [-7.88, 4.98, 20.47], [-7.87, 4.97, 18.5], [-6.78, 3.08, 18.26], [-3.85, 2.23, 28.7], [-4.95, 4.13, 28.86], [-4.95, 4.13, 26.71], [-3.85, 2.23, 26.73], [-3.85, 2.23, 24.64], [-4.95, 4.13, 24.62], [-4.95, 4.13, 22.52], [-3.85, 2.23, 22.54], [-3.85, 2.23, 20.41], [-4.95, 4.14, 20.44], [-4.98, 4.18, 18.45], [-3.88, 2.27, 18.25], [-10.44, 0.96, 28.7], [-0.55, 9.21, 28.86], [-0.56, 9.2, 26.71], [-10.44, 0.96, 26.73], [-10.44, 0.96, 24.64], [-0.55, 9.2, 24.62], [-0.56, 9.21, 22.52], [-10.44, 0.96, 22.55], [-10.43, 0.95, 20.43], [-0.56, 9.21, 20.46], [-0.54, 9.22, 18.48], [-10.47, 0.99, 18.31], [-7.51, 0.12, 28.7], [-8.61, 2.02, 28.86], [-8.61, 2.02, 26.71], [-7.51, 0.12, 26.73], [-7.51, 0.12, 24.64], [-8.61, 2.02, 24.62], [-8.61, 2.02, 22.52], [-7.51, 0.12, 22.54], [-7.51, 0.11, 20.41], [-8.61, 2.02, 20.44], [-8.62, 2.06, 18.45], [-7.53, 0.16, 18.26], [-4.58, -0.73, 28.7], [-5.68, 1.17, 28.86], [-5.68, 1.17, 26.71], [-4.58, -0.73, 26.73], [-4.58, -0.73, 24.64], [-5.68, 1.17, 24.62], [-5.68, 1.18, 22.52], [-4.58, -0.72, 22.54], [-4.59, -0.72, 20.41], [-5.68, 1.18, 20.43], [-5.7, 1.21, 18.43], [-4.58, -0.72, 18.28], [-0.19, 4.34, 28.7], [-1.29, 6.25, 28.86], [-1.29, 6.25, 26.71], [-0.19, 4.34, 26.73], [-0.19, 4.35, 24.64], [-1.29, 6.25, 24.62], [-1.29, 6.25, 22.52], [-0.19, 4.34, 22.54], [-0.19, 4.33, 20.41], [-1.29, 6.24, 20.45], [-1.31, 6.28, 18.47], [-0.2, 4.34, 18.28], [-8.24, -2.84, 28.7], [-9.34, -0.94, 28.86], [-9.34, -0.94, 26.71], [-8.24, -2.84, 26.73], [-8.24, -2.84, 24.64], [-9.34, -0.94, 24.62], [-9.34, -0.94, 22.51], [-8.24, -2.84, 22.54], [-8.25, -2.83, 20.41], [-9.34, -0.94, 20.41], [-9.35, -0.92, 18.39], [-8.24, -2.87, 18.26], [-5.31, 8.99, 28.7], [-6.41, -1.78, 28.86], [-6.41, -1.79, 26.71], [-5.31, 8.99, 26.73], [-5.32, 9.0, 24.64], [-6.41, -1.78, 24.62], [-6.41, -1.78, 22.51], [-5.32, 9.0, 22.55], [-5.33, 9.02, 20.44], [-6.42, -1.78, 20.41], [-6.41, -1.79, 18.39], [-5.29, 8.98, 18.3], [-2.39, 8.15, 28.7], [-3.48, 10.05, 28.86], [-3.49, 10.05, 26.71], [-2.39, 8.15, 26.73], [-2.39, 8.15, 24.64], [-3.48, 10.05, 24.62], [-3.49, 10.06, 22.52], [-2.39, 8.15, 22.55], [-2.39, 8.16, 20.46], [-3.49, 10.06, 20.45], [-3.48, 10.05, 18.46], [-2.39, 8.16, 18.19], [-0.92, 1.38, 28.7], [-2.02, 3.29, 28.86], [-2.02, 3.29, 26.71], [-0.92, 1.38, 26.73], [-0.92, 1.39, 24.64], [-2.02, 3.29, 24.62], [-2.02, 3.29, 22.51], [-0.92, 1.39, 22.54], [-0.93, 1.39, 20.41], [-2.02, 3.29, 20.41], [-2.05, 3.31, 18.39], [-0.9, 1.35, 18.26], [-8.97, 6.88, 28.7], [-10.07, -3.9, 28.86], [-10.07, -3.9, 26.71], [-8.97, 6.88, 26.73], [-8.98, 6.88, 24.64], [-10.07, -3.9, 24.62], [-10.08, -3.89, 22.51], [-8.98, 6.88, 22.56], [-8.98, 6.89, 20.47], [-10.07, -3.9, 20.43], [-10.05, -3.95, 18.44], [-8.96, 6.87, 18.27], [-6.05, 6.03, 28.7], [-7.14, 7.94, 28.86], [-7.15, 7.94, 26.71], [-6.05, 6.03, 26.73], [-6.05, 6.04, 24.64], [-7.14, 7.94, 24.62], [-7.15, 7.94, 22.52], [-6.05, 6.04, 22.56], [-6.04, 6.04, 20.46], [-7.15, 7.94, 20.44], [-7.13, 7.9, 18.45], [-6.08, 6.03, 18.31], [-1.65, 11.11, 28.7], [-2.75, 0.33, 28.86], [-2.75, 0.33, 26.71], [-1.65, 11.11, 26.73], [-1.66, 11.11, 24.64], [-2.75, 0.33, 24.62], [-2.75, 0.33, 22.51], [-1.66, 11.11, 22.55], [-1.66, 11.13, 20.43], [-2.76, 0.34, 20.41], [-2.74, 0.32, 18.39], [-1.65, 11.07, 18.3], [-9.71, 3.92, 28.7], [-10.8, 5.82, 28.86], [-10.81, 5.82, 26.71], [-9.71, 3.92, 26.73], [-9.71, 3.92, 24.64], [-10.8, 5.82, 24.62], [-10.81, 5.83, 22.52], [-9.71, 3.92, 22.56], [-9.71, 3.91, 20.46], [-10.81, 5.82, 20.44], [-10.77, 5.78, 18.45], [-9.68, 3.94, 18.31]], "largest_force_eV_per_A": 0.079}, "notes_on_the_results": {"warnings": ["The joined cell has rearranged, moving an atom of Pm in Pm by 2.0 Å, and another search could end elsewhere."]}, "run_times": ["structure search with the learned potential PET-MAD and D3 (228 atoms): 301 s on 16 vCPUs (Intel Xeon).", "r²SCAN+rVV10 relaxation of a slab in our DFT code, 2 runs (180 to 228 atoms): 259 to 2,199 s each on 16 vCPUs (Intel Xeon).", "r²SCAN+rVV10 single point of a slab in our DFT code (228 atoms): 493 s on 60 vCPUs (AMD EPYC).", "r²SCAN+rVV10 relaxation of a slab in our DFT code (48 atoms): 576 s on 16 vCPUs (Intel Xeon).", "r²SCAN+rVV10 single point of a slab in our DFT code, 2 runs (48 to 180 atoms): 108 to 455 s each on 16 vCPUs (Intel Xeon)."]}